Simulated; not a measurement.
{"formula": "C13H20N2O", "space_group": "P-1", "property": "Bader charges", "method": {"name": "r²SCAN+rVV10, with Bader's analysis of the density", "program": "our DFT code", "known_error": "In our tests on over 100 crystals, our DFT code's and VASP's mean charges of an element differed by 0.01 e in the median, and by about 0.3 e at most, in perchlorates, where our DFT code's match a calculation with all the electrons."}, "notes": ["Sites are numbered by element in the order of the structure's list, and are given only where an element's atoms differ by 0.05 e or more.", "A Bader charge is not an oxidation state: in a salt it's usually smaller, and in an alloy it also counts how the atoms share the space.", "Our own script averages the atoms' charges, and gives any maximum of the density on a bond between two like atoms of a non-metal or metalloid to those atoms.", "The remaining notes are on the crystal's structure and ground state.", "In a crystal of molecules, the gap in r²SCAN+rVV10 was typically 35 to 45% narrower than by G₀W₀ in our tests."], "structure": {"cell": {"a": 6.942, "b": 8.027, "c": 10.861, "alpha": 89.12, "beta": 87.48, "gamma": 67.04}, "sites": [["C", "2i", 0.096, 0.2055, 0.2237], ["C", "2i", 0.1454, 0.7056, 0.7964], ["C", "2i", 0.1772, 0.6053, 0.9201], ["C", "2i", 0.1994, 0.2007, 0.4363], ["C", "2i", 0.2024, 0.3397, 0.2365], ["C", "2i", 0.1994, 0.3736, 0.3754], ["C", "2i", 0.2043, 0.8081, 0.2443], ["C", "2i", 0.2061, 0.9217, 0.3525], ["C", "2i", 0.2297, 0.8514, 0.8047], ["C", "2i", 0.2637, 0.5712, 0.6937], ["C", "2i", 0.2653, 0.9331, 0.9078], ["C", "2i", 0.3328, 0.0709, 0.8671], ["C", "2i", 0.3373, 0.0689, 0.7401], ["H", "2i", 0.0769, 0.8745, 0.183], ["H", "2i", 0.0598, 0.4899, 0.4044], ["H", "2i", 0.081, 0.6926, 0.9946], ["H", "2i", 0.0857, 0.2262, 0.514], ["H", "2i", 0.1252, 0.4639, 0.1849], ["H", "2i", 0.137, 0.4872, 0.9151], ["H", "2i", 0.1672, 0.1151, 0.1456], ["H", "2i", 0.1956, 0.6838, 0.2798], ["H", "2i", 0.2147, 0.4575, 0.6941], ["H", "2i", 0.2409, 0.6332, 0.6024], ["H", "2i", 0.2436, 0.8974, 1.0019], ["H", "2i", 0.2648, 0.9062, 0.6132], ["H", "2i", 0.3412, 0.5585, 0.9439], ["H", "2i", 0.3529, 0.7728, 0.1916], ["H", "2i", 0.3347, 0.3999, 0.4019], ["H", "2i", 0.3535, 0.1162, 0.4694], ["H", "2i", 0.3634, 0.2763, 0.1995], ["H", "2i", 0.3757, 0.1585, 0.9245], ["H", "2i", 0.3833, 0.1483, 0.6731], ["H", "2i", 0.4312, 0.5168, 0.7094], ["O", "2i", 0.2689, 0.8473, 0.4526], ["N", "2i", 0.15, 0.1012, 0.3386], ["N", "2i", 0.2755, 0.9356, 0.7035]], "relaxed_in": "r²SCAN+rVV10", "starting_structure": "a measured one from the Crystallography Open Database"}, "values": {"mean_charges_e": {"C": 0.21, "H": 0.06, "O": -1.26, "N": -1.31}, "charges_of_unlike_sites_e": {"C1": 0.36, "C2": 0.1, "C3": -0.03, "C4": 0.33, "C5": 0.0, "C6": 0.01, "C7": -0.05, "C8": 1.49, "C9": 0.38, "C10": -0.04, "C11": -0.08, "C12": -0.07, "C13": 0.35, "H1": 0.07, "H2": 0.0, "H3": 0.01, "H4": 0.03, "H5": 0.01, "H6": 0.01, "H7": 0.03, "H8": 0.05, "H9": 0.0, "H10": 0.04, "H11": 0.04, "H12": 0.52, "H13": 0.01, "H14": 0.04, "H15": 0.03, "H16": 0.03, "H17": 0.04, "H18": 0.05, "H19": 0.08, "H20": 0.01, "N1": -1.26, "N2": -1.36}, "mean_basin_volumes_Å3": {"C": 8.7, "H": 6.1, "O": 17.6, "N": 11.3}}, "ground_state": {"method": "r²SCAN+rVV10", "program": "our DFT code", "energy_above_hull_meV_per_atom": 108, "magnetic_order": "none"}, "notes_on_the_results": {"notes": ["The remaining notes are on the crystal's structure and ground state.", "Its volume ends 6% smaller than in the measured structure from which it began. The calculation leaves out thermal and zero-point expansion."]}, "run_times": {"this_property": ["Our DFT code, r²SCAN+rVV10 single point with Bader charges (72 atoms, 80 k-points): 48 s on 16 vCPUs (AMD EPYC)."]}}